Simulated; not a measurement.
{"formula": "Mg2IrGe2", "space_group": "C2/m", "property": "plasma frequency and Fermi velocity", "method": {"name": "r²SCAN", "program": "The DFT code and BoltzTraP2 26.3.1", "known_error": "In our tests on 28 metals, its plasma frequencies missed the measured ones by 13% in the median and were mostly too high, most of all in the magnets Fe and FeSn, at 1.7 and 2.6 times the measured."}, "notes": ["BoltzTraP2 interpolated the bands from 907 irreducible k-points. The sums over the Fermi surface are at 300 K, without spin–orbit coupling. The plasma frequency is Drude's, unscreened. All electrons are taken to have one mean free path λ, which isn't calculated. Correlations that make electrons heavier are left out."], "structure": {"cell": {"a": 9.658, "b": 4.069, "c": 10.046, "beta": 114.8}, "sites": [["Mg", "4i", 0.0014, 0, 0.1782], ["Mg", "4i", 0.1925, 0, 0.6203], ["Ir", "4i", 0.2831, 0, 0.1681], ["Ge", "4i", 0.3524, 0, 0.9496], ["Ge", "4i", 0.4733, 0, 0.6115]], "relaxed_in": "r²SCAN", "starting_structure": "a calculated one from the Alexandria database"}, "values": {"plasma_frequency_eV": 4.81, "rms_fermi_velocity_1e5_m_per_s": 7.58, "resistivity_times_mean_free_path_1e-16_ohm_m2": 16.8, "lowest_plasma_frequency_eV": 3.54, "highest_plasma_frequency_eV": 5.87, "resistivity_times_mean_free_path_along_best_axis_1e-16_ohm_m2": 11.8, "resistivity_times_mean_free_path_along_worst_axis_1e-16_ohm_m2": 28.2}, "ground_state": {"method": "r²SCAN", "program": "dft", "energy_above_hull_meV_per_atom": 27, "magnetic_order": "none"}, "notes_on_the_results": {"notes": ["The plasma frequency is 5.87 eV along b, 4.75 at 7° from the normal to the ab plane and 3.54 at 7° from a, with a root mean square of 4.81. On their own k-mesh, these sums have 0.28 states per eV and atom at the Fermi level.", "The resistivity times λ is 11.8 × 10⁻¹⁶ Ω m² along b, 17.1 at 7° from the normal to the ab plane and 28.2 at 7° from a, with a harmonic mean of 16.8."]}, "run_times": {"this_property": ["r²SCAN single point with band energies, 5 runs (10 atoms, 288 k-points): from 12 s (bands at 134 k-points) to 22 s (bands at 320 k-points) on 16 vCPUs (AMD EPYC), summing to 86 s.", "BoltzTraP2, band interpolation and Boltzmann transport, 3 runs (10 atoms, 6 bands): from 9 s (134 irreducible k-points) to 11 s (326 irreducible k-points) on 4 vCPUs, summing to 30 s.", "Together these used 25 vCPU-minutes."]}}